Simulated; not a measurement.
{"series": "CCHCHC(C)CHC*, on the clean faces of conductors", "what_changes": "the face", "about": "These values are gathered from the members' own records, and the series may have further members that aren't given here. A pair of members is compared in the methods that have both. The methods disagree on it if two put it in opposite orders, each by more than any stated margin, and it's otherwise too close to tell if one is within that margin. Signs are counted likewise. A percentage is null where the mean size is within the margin. Agreement between methods doesn't show that they're right.", "quantities": [{"quantity": "the energy of 7 CH4(g) → CCHCHC(C)CHC* + 12.5 H2(g), in eV", "methods_and_checks": ["Plane-wave PAW DFT. rev-vdW-DF2 made the structures and vibrations, from starts that learned potentials proposed, and r²SCAN+rVV10, optB88-vdW and RPBE are single points on those structures. optB88-vdW is close kin to rev-vdW-DF2, so their agreement shows little, and RPBE has no dispersion, so it binds large fragments too weakly. A star marks what is adsorbed. Each fragment is alone in its cell on a clean face, where a film that grows is crowded and rough. Energies are electronic, with no zero-point energy unless they say so. Against 9 binding energies of H, O and small molecules on Ru, Rh and Ir, derived from measurements, the mean absolute error was 0.33 eV (29% of the mean size) in rev-vdW-DF2, 0.49 (43%) in r²SCAN+rVV10, 0.33 (29%) in optB88-vdW and 0.29 (25%) in RPBE. In rev-vdW-DF2, all of them were too strong. RPBE's error is mostly that of NH₃ and two alkanes, which it binds too weakly or not at all. In rev-vdW-DF2, 7 differences between them of over 0.2 eV (0.61 on average) were 25% off, and 100% had the right sign. So rev-vdW-DF2 missed our pass mark (0.2 eV and 25%, with differences under 50% off and 85% right in sign). Trends between faces are barely tested. No measured case had a halogen, a precursor or a large ligand, or was on Mo or a compound."], "members": [{"member": "Ir(111)", "rev-vdW-DF2": 7.15, "r²SCAN+rVV10": 7.87, "optB88-vdW": 7.42, "RPBE": 9.5}, {"member": "Rh(111)", "rev-vdW-DF2": 7.35, "r²SCAN+rVV10": 8.13, "optB88-vdW": 7.57, "RPBE": 9.73}, {"member": "Rh(211)", "rev-vdW-DF2": 6.85, "r²SCAN+rVV10": 7.54, "optB88-vdW": 7.11, "RPBE": 9.53}, {"member": "Ru(0001)", "rev-vdW-DF2": 6.51, "r²SCAN+rVV10": 7.32, "optB88-vdW": 6.82, "RPBE": 9.08}], "agreement": {"margin": 0.05, "all methods but RPBE": {"on_each_member's_sign": {"agree": 4, "disagree": 0}, "on_each_pair's_order": {"agree": 6, "disagree": 0}}, "all methods": {"on_each_member's_sign": {"agree": 4, "disagree": 0}, "on_each_pair's_order": {"agree": 5, "disagree": 0, "too_close_to_tell": 1}}, "r²SCAN+rVV10 against rev-vdW-DF2": {"on_each_member's_sign": {"agree": 4, "disagree": 0}, "on_each_pair's_order": {"agree": 6, "disagree": 0}, "mean_difference": 0.75, "mean_absolute_difference_as_percent_of_the_mean_size": 10.8, "mean_absolute_difference_in_changes_between_members_as_percent_of_their_mean_size": 14.9}, "optB88-vdW against rev-vdW-DF2": {"on_each_member's_sign": {"agree": 4, "disagree": 0}, "on_each_pair's_order": {"agree": 6, "disagree": 0}, "mean_difference": 0.265, "mean_absolute_difference_as_percent_of_the_mean_size": 3.8, "mean_absolute_difference_in_changes_between_members_as_percent_of_their_mean_size": 9.9}, "RPBE against rev-vdW-DF2": {"on_each_member's_sign": {"agree": 4, "disagree": 0}, "on_each_pair's_order": {"agree": 5, "disagree": 0, "too_close_to_tell": 1}, "mean_difference": 2.5, "mean_absolute_difference_as_percent_of_the_mean_size": 35.8, "mean_absolute_difference_in_changes_between_members_as_percent_of_their_mean_size": 41.8}}}]}